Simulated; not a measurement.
{"formula": "Na3BiMg2O6", "space_group": "C2/m", "property": "phonon spectrum", "method": {"name": "harmonic phonons by finite displacements in r²SCAN", "program": "The DFT code for the forces and phonopy 4.13 for the interpolation, with our own scripts for the force constants and sums", "known_error": "In our tests of r²SCAN on insulators without moments, the highest optical frequency at Γ, without any longitudinal shift, was typically 1.3% from the measured one (91 crystals) and the entropy at 298 K 1.2% (62), with nine in ten within about 6 and 4%, but one soft polar mode was 30% too low."}, "notes": ["The force constants are from frozen waves at 6 distinct wavevectors, on a superlattice that is at least 10 Å across.", "The LO–TO splitting is from Born charges and ε∞ found by perturbation theory with r²SCAN.", "The optical frequencies at Γ are without the shift of the longitudinal modes.", "The sums over the modes are given whether or not the crystal survives to each temperature, and leave out anharmonicity and thermal expansion.", "An instability between the calculated wavevectors could be missed, as could a weak one to a uniform strain.", "The Debye temperature is that of a Debye spectrum with the same mean frequency, and can lie far from the usual one, which rests on the sound waves.", "The dispersion's lines are in the reciprocal axes of the conventional cell, and run from Γ up to the wave that doubles the primitive cell. A point with * is interpolated, which is least sure for the lowest branches, and can make a real mode imaginary. At ζ = 0 the longitudinal modes have their shift for that direction.", "Wavevectors q are in the reciprocal axes of the conventional cell. After ≡ comes the shortest equivalent one.", "The vibrations are calculated without spin–orbit coupling, which can shift them with such heavy atoms.", "The remaining notes are on the crystal's structure and ground state.", "The gap in r²SCAN is typically 20 to 30% too narrow, by our tests."], "structure": {"cell": {"a": 5.426, "b": 9.402, "c": 5.7, "beta": 108.42}, "sites": [["Na", "2a", 0, 0, 0], ["Na", "4g", 0, 0.3278, 0], ["Bi", "2d", 0, 0.5, 0.5], ["Mg", "4h", 0, 0.1664, 0.5], ["O", "4i", 0.2395, 0, 0.7088], ["O", "8j", 0.2346, 0.3348, 0.7085]], "relaxed_in": "r²SCAN", "starting_structure": "a calculated one from the Materials Cloud three-dimensional crystals database, as copied in the data set Massive Atomic Diversity"}, "values": {"has_imaginary_modes": false, "highest_frequency_cm-1": 617, "optical_frequencies_at_gamma_cm-1": [159, 164, 165, 211, 224, 224, 230, 232, 237, 279, 280, 295, 298, 302, 304, 317, 326, 342, 346, 349, 350, 353, 404, 419, 423, 424, 462, 492, 497, 518, 523, 524, 568], "highest_longitudinal_frequency_at_gamma_cm-1": 617, "frequencies_at_zone_boundary_cm-1": {"q = (0, 0, 1/2)": [71, 72, 114, 144, 148, 200, 212, 216, 222, 233, 237, 237, 278, 280, 290, 298, 306, 308, 317, 325, 343, 348, 348, 348, 351, 419, 420, 422, 427, 475, 492, 498, 520, 522, 573, 614], "q = (1, 0, 0) ≡ (0, 1, 0)": [94, 110, 143, 157, 171, 171, 177, 194, 217, 220, 228, 245, 263, 271, 281, 287, 301, 309, 321, 325, 330, 345, 348, 379, 381, 399, 410, 428, 460, 466, 497, 519, 527, 535, 573, 601], "q = (1/2, 1/2, 0)": [98, 113, 142, 159, 166, 175, 180, 215, 218, 226, 241, 248, 254, 267, 269, 287, 312, 315, 327, 331, 332, 342, 343, 374, 380, 396, 407, 430, 453, 466, 505, 518, 520, 550, 566, 597], "q = (1/2, 1/2, 1/2)": [98, 117, 138, 165, 170, 175, 177, 199, 212, 231, 235, 242, 247, 251, 287, 291, 295, 310, 324, 332, 334, 340, 345, 377, 379, 400, 408, 433, 459, 466, 496, 510, 527, 554, 565, 593], "q = (1, 0, 1/2) ≡ (0, 1, 1/2)": [104, 120, 136, 167, 171, 172, 177, 219, 224, 235, 239, 243, 251, 255, 262, 282, 313, 315, 327, 335, 337, 342, 344, 369, 382, 394, 402, 437, 452, 467, 504, 517, 525, 539, 574, 588]}, "dispersion_cm-1": {"(ζ, 0, 0)": {"ζ = 0": [0, 0, 0, 161, 164, 165, 211, 224, 224, 230, 232, 238, 279, 286, 295, 299, 302, 304, 317, 326, 342, 346, 349, 350, 403, 419, 423, 424, 462, 470, 492, 497, 523, 524, 568, 614], "ζ = 1/2*": [98, 114, 135, 161, 163, 177, 182, 210, 213, 240, 241, 248, 249, 265, 272, 293, 307, 315, 319, 323, 341, 358, 359, 367, 375, 380, 396, 438, 454, 470, 497, 520, 526, 547, 565, 598], "ζ = 1": [94, 110, 143, 157, 171, 171, 177, 194, 217, 220, 228, 245, 263, 271, 281, 287, 301, 309, 321, 325, 330, 345, 348, 379, 381, 399, 410, 428, 460, 466, 497, 519, 527, 535, 573, 601]}, "(0, ζ, 0)": {"ζ = 0": [0, 0, 0, 159, 164, 167, 211, 224, 224, 232, 232, 237, 279, 280, 298, 298, 302, 304, 317, 327, 342, 346, 350, 353, 404, 419, 423, 424, 462, 478, 492, 497, 518, 524, 568, 614], "ζ = 1/2*": [54, 65, 103, 160, 166, 181, 197, 197, 211, 227, 240, 251, 271, 277, 279, 286, 298, 300, 324, 328, 338, 355, 356, 370, 388, 391, 421, 439, 448, 478, 495, 518, 520, 525, 568, 609], "ζ = 1": [94, 110, 143, 157, 171, 171, 177, 194, 217, 220, 228, 245, 263, 271, 281, 287, 301, 309, 321, 325, 330, 345, 348, 379, 381, 399, 410, 428, 460, 466, 497, 519, 527, 535, 573, 601]}, "(0, 0, ζ)": {"ζ = 0": [0, 0, 0, 159, 164, 165, 211, 224, 224, 230, 232, 238, 279, 293, 295, 302, 304, 316, 326, 342, 346, 346, 349, 350, 353, 419, 423, 423, 424, 462, 492, 497, 520, 523, 568, 617], "ζ = 1/4*": [48, 49, 83, 153, 157, 175, 214, 217, 221, 227, 239, 240, 274, 291, 298, 304, 306, 319, 320, 321, 344, 347, 349, 349, 352, 416, 417, 427, 428, 470, 493, 495, 521, 522, 570, 616], "ζ = 1/2": [71, 72, 114, 144, 148, 200, 212, 216, 222, 233, 237, 237, 278, 280, 290, 298, 306, 308, 317, 325, 343, 348, 348, 348, 351, 419, 420, 422, 427, 475, 492, 498, 520, 522, 573, 614]}}, "density_of_states": {"bin_width_cm-1": 40, "percent_of_modes": [0, 1, 5, 3, 11, 10, 11, 11, 12, 9, 5, 5, 6, 5, 5, 1]}, "mean_frequency_cm-1": 324, "mean_frequency_by_element_cm-1": {"Na": 219, "Bi": 164, "Mg": 316, "O": 407}, "debye_temperature_of_the_mean_frequency_K": 622, "widest_gap_cm-1": 8, "branch_groups": [{"branches": 30, "range_cm-1": [0, 481], "kinetic_energy_percent": {"O": 42, "Na": 30, "Mg": 19}}, {"branches": 6, "range_cm-1": [489, 617], "kinetic_energy_percent": {"O": 90}}], "zero_point_energy_meV_per_atom": 60.3, "vibrational_free_energy_meV_per_atom": {"50 K": 60, "100 K": 59, "200 K": 51, "298 K": 35, "600 K": -50, "1000 K": -221}, "vibrational_entropy_J_per_K_mol_atoms": {"50 K": 0.7, "100 K": 3.6, "200 K": 11.8, "298 K": 19.0, "600 K": 34.5, "1000 K": 46.8}, "isochoric_heat_capacity_J_per_K_mol_atoms": {"50 K": 1.9, "100 K": 7.4, "200 K": 16.1, "298 K": 20.1, "600 K": 23.5, "1000 K": 24.4}, "isochoric_specific_heat_at_298_K_J_per_g_K": 0.57, "mean_on_site_force_constant_N_per_m": {"Na": 69, "Bi": 513, "Mg": 155, "O": 168}, "rms_displacement_along_one_axis_at_298_K_Å": {"Na": 0.094, "Bi": 0.056, "Mg": 0.073, "O": 0.075}, "rms_displacement_along_one_axis_at_0_K_Å": {"Na": 0.06, "Bi": 0.026, "Mg": 0.05, "O": 0.054}, "rms_displacement_by_axis_at_298_K_Å": {"Na": {"a": 0.098, "b": 0.097, "c": 0.089}, "Bi": {"a": 0.054, "b": 0.053, "c": 0.061}, "Mg": {"a": 0.069, "b": 0.069, "c": 0.079}, "O": {"a": 0.074, "b": 0.074, "c": 0.077}}}, "ground_state": {"method": "r²SCAN", "program": "dft", "energy_above_hull_meV_per_atom": 0, "magnetic_order": "none"}, "notes_on_the_results": {"notes": ["The zone's boundary is listed only where a wave doubles the cell. The softest mode there has 65% of its kinetic energy on Bi, 21% on O and 13% on Mg, and moves the atoms mostly along b."]}, "run_times": {"this_property": ["r²SCAN single point, 27 runs (12 atoms, 128 k-points): 14 to 23 s each on 4 vCPUs (AMD EPYC), summing to 7.4 min.", "r²SCAN single point, 72 runs (24 atoms, 64 k-points): 8 to 16 s each on 16 vCPUs, summing to 14 min.", "r²SCAN DFPT permittivity and Born charges with their ground state (12 atoms, 5×5×5 k-mesh, further k-points of its own for the field's response): 15 s on 16 vCPUs (AMD EPYC).", "phonopy, phonon spectrum and thermal properties from given force constants (12 atoms): 6 s on 4 vCPUs (AMD EPYC).", "phonopy, phonon density of states from given force constants (12 atoms): 4 s on 4 vCPUs (AMD EPYC).", "phonopy, phonon dispersion from given force constants (12 atoms): 1 s on 4 vCPUs (AMD EPYC).", "Together these used 4.2 vCPU-hours."]}}